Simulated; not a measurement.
{"formula": "YRh4Ge2", "space_group": "Pnma", "property": "plasma frequency and Fermi velocity", "method": {"name": "r²SCAN", "program": "The DFT code and BoltzTraP2 26.3.1", "known_error": "In our tests on 28 metals, its plasma frequencies missed the measured ones by 13% in the median and were mostly too high, most of all in the magnets Fe and FeSn, at 1.7 and 2.6 times the measured."}, "notes": ["BoltzTraP2 interpolated the bands from 1512 irreducible k-points. The sums over the Fermi surface are at 300 K, without spin–orbit coupling. The plasma frequency is Drude's, unscreened. All electrons are taken to have one mean free path λ, which isn't calculated. Correlations that make electrons heavier are left out."], "values": {"plasma_frequency_eV": 2.07, "rms_fermi_velocity_1e5_m_per_s": 2.64, "resistivity_times_mean_free_path_1e-16_ohm_m2": 32.5, "lowest_plasma_frequency_eV": 1.57, "highest_plasma_frequency_eV": 2.75, "resistivity_times_mean_free_path_along_best_axis_1e-16_ohm_m2": 18.7, "resistivity_times_mean_free_path_along_worst_axis_1e-16_ohm_m2": 57.3}, "structure": {"cell": {"a": 11.398, "b": 4.182, "c": 9.128}, "sites": [["Y", "4c", 0.1741, 0.25, 0.1503], ["Rh", "4c", 0.0021, 0.25, 0.8847], ["Rh", "4c", 0.1543, 0.25, 0.4963], ["Rh", "4c", 0.2308, 0.25, 0.8129], ["Rh", "4c", 0.4388, 0.25, 0.1719], ["Ge", "4c", 0.3617, 0.25, 0.4147], ["Ge", "4c", 0.4414, 0.25, 0.8818]], "relaxed_in": "r²SCAN", "starting_structure": "a calculated one from the Materials Project"}, "ground_state": {"method": "r²SCAN", "program": "dft", "energy_above_hull_meV_per_atom": 0, "magnetic_order": "none"}, "notes_on_the_results": {"notes": ["The plasma frequency is 2.75 eV along b, 1.68 along c and 1.57 along a, with a root mean square of 2.07. On their own k-mesh, these sums have 0.37 states per eV and atom at the Fermi level.", "The resistivity times λ is 18.7 × 10⁻¹⁶ Ω m² along b, 47.0 along c and 57.3 along a, with a harmonic mean of 32.5."]}, "run_times": {"this_property": ["r²SCAN single point with band energies, 12 runs (28 atoms, 120 k-points): from 25 s (bands at 40 k-points) to 2.1 min (bands at 504 k-points) on 16 vCPUs (AMD EPYC), summing to 17 min.", "BoltzTraP2, band interpolation and Boltzmann transport, 5 runs (28 atoms, 10 bands): from 2 s (40 irreducible k-points) to 12 s (1,512 irreducible k-points) on 4 vCPUs (AMD EPYC), summing to 24 s.", "Together these used 4.5 vCPU-hours."]}}